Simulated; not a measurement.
{"formula": "GdB6", "space_group": "Pm-3m", "property": "relaxed structure and formation energy", "method": {"name": "r²SCAN", "program": "dft", "known_error": "On alloys and other crystals with few anions or none in our tests, it missed measured formation enthalpies by 0.05 eV per atom and volumes by 1.5% on average. Its competing phases and elements may have used one too. Put on one zero, their energies agreed within 0.13 meV per atom in nine of ten, but about one magnetic run in fifty ended in another state."}, "notes": ["A learned potential took the relaxation's first steps, and DFT finished it. No distortion of lower symmetry was looked for, except any that an order of spins or orbitals brings, so the crystal may be unstable against one.", "The hull is built from a list of measured and predicted phases of these elements, in the same method. Most of those were relaxed by a learned potential and then loosely by DFT, which in a few left the potential's cell as it was.", "The states at the Fermi level are averaged over about 0.1 eV.", "The formation energy is relative to ferromagnetic hcp Gd and α-rhombohedral B.", "Our list of phases has no other structure of this formula, so none was compared.", "r²SCAN can choose the wrong magnetic order in a metal."], "values": {"formation_energy_eV_per_atom": -0.494, "energy_above_hull_meV_per_atom": 0, "cohesive_energy_eV_per_atom": 6.38, "band_gap_eV": 0.0, "states_at_fermi_level_per_eV_per_atom": 0.15, "unenhanced_sommerfeld_coefficient_mJ_per_K2_per_mol_of_atoms": 0.36, "density_g_per_cm3": 5.35, "volume_Å3_per_atom": 9.85, "magnetic_order": "antiferromagnetic", "kind_of_order_is_decided_in_this_method": true, "net_moment_μB_per_formula_unit": 0.0, "dimensions_of_bonding": 3, "is_polar": false, "nearest_neighbours_Å": {"B–B": 1.63, "Gd–B": 3.01}, "neighbours": {"Gd": "24 B at 3.01 Å", "B": "5 B (1 at 1.63 and 4 at 1.74 Å) and 4 Gd at 3.01 Å"}, "lowest_mixture_of_other_formulas": [{"formula": "GdB4", "space_group": "P4/mbm", "share_of_atoms": 0.536, "formation_energy_eV_per_atom": -0.646, "structure_is_from": "the Materials Project"}, {"formula": "GdB12", "space_group": "Fm-3m", "share_of_atoms": 0.464, "formation_energy_eV_per_atom": -0.252, "structure_is_from": "the Materials Project"}], "energy_above_that_mixture_meV_per_atom": -31}, "measured": ["Measured at an unlisted temperature: a = 4.112 Å (Comptes Rendus Hebdomadaires des Seances de l'Academie des Sciences 234, 2621, 1952; COD 1009053). The relaxed volume is 0.9% smaller. In the measured cell, the relaxed fractional coordinates put every atom within 0.04 Å of its measured place.", "The measured magnetic order is antiferromagnetic, at low temperature (quoted by Ramazashvili, arXiv:0809.1893, 2008).", "The measured ordered moment of its Gd atoms is 6.9 μB, by neutron diffraction (quoted by Xu et al., Physical Review B, 2019).", "The measured Néel temperature is about 16 K, by resistivity and heat capacity, on a single crystal (Dudka et al., arXiv:1904.07130, 2019).", "The measured hardness is 18.9 GPa, a Vickers hardness, by indentation, on a polycrystal of 96.7% density (Wang et al., Journal of the European Ceramic Society, 2024).", "A real order can be non-collinear, or repeat over a longer distance than any of the few arrangements that are calculated.", "An ordered moment that is measured by neutrons includes the orbital part, and in an antiferromagnet is lowered by zero-point fluctuations of the spins, while a calculated one is the spin within a sphere.", "Measured: density 5.32 g/cm³ (cubic).", "Measured: density 5.31 g/cm³ (nominal MB6, borothermal reduction, pycnometry).", "Measured: density 5.27 g/cm³ (X-ray density).", "Measured: volume 9.93 Å³/atom (diffraction)."], "structure": {"cell": {"a": 4.1}, "sites": [["Gd", "1a", 0, 0, 0], ["B", "6f", 0.1991, 0.5, 0.5]], "relaxed_in": "r²SCAN", "before_relaxation": {"source": "a measured one from the Crystallography Open Database", "space_group": "Pm-3m", "cell": {"a": 4.112}, "sites": [["Gd", "1a", 0, 0, 0], ["B", "6f", 0.207, 0.5, 0.5]]}}, "notes_on_the_results": {"notes": ["The relaxed crystal is itself among the listed phases, one from the Materials Project, and the Materials Project or the COD lists a sample in its space group."]}, "run_times": {"relaxation_and_ground_state": ["r²SCAN single point, 7 runs (spin-polarised): from 6 s (7 atoms, 128 k-points) to 10 s (7 atoms, 1,372 k-points) on 4 vCPUs, summing to 53 s.", "r²SCAN single point (14 atoms, 686 k-points, spin-polarised): 8 s on 16 vCPUs (AMD EPYC).", "r²SCAN relaxation (7 atoms, 9×9×9 k-mesh, spin-polarised, 5 steps): 8 s on 4 vCPUs (Intel Xeon).", "r²SCAN single point with band energies (14 atoms, 686 k-points, bands at 163 k-points, spin-polarised): 14 s on 16 vCPUs (Intel Xeon).", "Together these used 9.9 vCPU-minutes."]}}